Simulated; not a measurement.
{"formula": "RbKZn2Sb2", "space_group": "P-3m1", "property": "phonon spectrum", "method": {"name": "harmonic phonons by finite displacements in r²SCAN+rVV10", "program": "The DFT code for the forces and phonopy 4.13 for the interpolation, with our own scripts for the force constants and sums", "known_error": "In our tests of r²SCAN on insulators without moments, the highest optical frequency at Γ, without any longitudinal shift, was typically 1.3% from the measured one (91 crystals) and the entropy at 298 K 1.2% (62), with nine in ten within about 6 and 4%, but one soft polar mode was 30% too low."}, "notes": ["The force constants are from frozen waves at 4 distinct wavevectors, on a superlattice that is at least 9 Å across.", "The LO–TO splitting is from Born charges and ε∞ found by perturbation theory with r²SCAN.", "The optical frequencies at Γ are without the shift of the longitudinal modes.", "On a superlattice under 10 Å across the displacements may be off by 5% or more, since it has few of the long waves on which they rest.", "The sums over the modes are given whether or not the crystal survives to each temperature, and leave out anharmonicity and thermal expansion.", "An instability between the calculated wavevectors could be missed, as could a weak one to a uniform strain.", "The Debye temperature is that of a Debye spectrum with the same mean frequency, and can lie far from the usual one, which rests on the sound waves.", "The dispersion's lines are in the reciprocal axes of the conventional cell, and run from Γ up to the wave that doubles the primitive cell. A point with * is interpolated, which is least sure for the lowest branches, and can make a real mode imaginary. At ζ = 0 the longitudinal modes have their shift for that direction. On a superlattice under 10 Å across, a low mode with * can be off by half or more, as one was in our test of HfVGe.", "The values leave out spin–orbit coupling.", "The remaining notes are on the crystal's structure and ground state.", "Without spin–orbit coupling, a narrow gap in r²SCAN+rVV10 of a compound of Sb, Te, Hg or Tl can be too wide as well as too narrow.", "With spin–orbit coupling a gap in r²SCAN+rVV10 is usually too narrow, so it needn't be nearer the real one than the gap without."], "values": {"has_imaginary_modes": false, "highest_frequency_cm-1": 226, "optical_frequencies_at_gamma_cm-1": [41, 41, 60, 63, 63, 75, 80, 94, 94, 98, 138, 209, 209, 209, 209], "highest_longitudinal_frequency_at_gamma_cm-1": 226, "frequencies_at_zone_boundary_cm-1": {"A": [26, 26, 27, 27, 39, 43, 65, 65, 78, 78, 94, 94, 110, 148, 209, 209, 209, 209], "M": [42, 55, 55, 59, 64, 76, 81, 94, 95, 101, 114, 122, 148, 149, 187, 192, 202, 203], "L": [47, 52, 55, 59, 64, 76, 82, 92, 94, 104, 114, 122, 148, 150, 188, 191, 202, 203]}, "dispersion_cm-1": {"(ζ, 0, 0)": {"ζ = 0": [0, 0, 0, 41, 41, 60, 63, 64, 75, 80, 94, 97, 98, 138, 209, 209, 209, 226], "ζ = 1/8*": [20, 21, 44, 44, 56, 59, 63, 70, 77, 81, 94, 96, 101, 133, 208, 208, 214, 223], "ζ = 1/4*": [37, 39, 49, 51, 64, 72, 80, 85, 87, 94, 95, 101, 110, 128, 206, 206, 211, 215], "ζ = 3/8*": [43, 51, 51, 56, 64, 76, 80, 93, 94, 96, 114, 119, 130, 136, 198, 202, 203, 204], "ζ = 1/2": [42, 55, 55, 59, 64, 76, 81, 94, 95, 101, 114, 122, 148, 149, 187, 192, 202, 203]}, "(ζ, ζ, 0)": {"ζ = 0": [0, 0, 0, 41, 41, 60, 63, 64, 75, 80, 94, 97, 98, 138, 209, 209, 209, 226], "ζ = 1/6*": [41, 48, 50, 61, 66, 74, 80, 87, 89, 97, 102, 104, 111, 127, 205, 206, 209, 210], "ζ = 1/4*": [45, 49, 66, 74, 77, 81, 83, 93, 95, 107, 115, 117, 134, 136, 188, 188, 206, 207], "ζ = 1/3*": [47, 47, 74, 74, 76, 91, 92, 96, 96, 115, 115, 115, 147, 147, 173, 173, 206, 209], "ζ = 1/2": [42, 55, 55, 59, 64, 76, 81, 94, 95, 101, 114, 122, 148, 149, 187, 192, 202, 203]}, "(0, 0, ζ)": {"ζ = 0": [0, 0, 0, 41, 41, 60, 63, 63, 77, 80, 94, 94, 108, 149, 209, 209, 209, 209], "ζ = 1/8*": [7, 7, 11, 40, 40, 59, 63, 63, 77, 80, 94, 94, 108, 149, 209, 209, 209, 209], "ζ = 1/4*": [14, 14, 21, 37, 37, 55, 64, 64, 77, 79, 94, 94, 109, 149, 209, 209, 209, 209], "ζ = 3/8*": [20, 20, 31, 32, 32, 49, 65, 65, 78, 79, 94, 94, 109, 149, 209, 209, 209, 209], "ζ = 1/2": [26, 26, 27, 27, 39, 43, 65, 65, 78, 78, 94, 94, 110, 148, 209, 209, 209, 209]}}, "density_of_states": {"bin_width_cm-1": 20, "percent_of_modes": [0, 3, 16, 17, 20, 12, 6, 4, 1, 5, 16, 0]}, "mean_frequency_cm-1": 110, "mean_frequency_by_element_cm-1": {"Rb": 71, "K": 107, "Zn": 138, "Sb": 104}, "debye_temperature_of_the_mean_frequency_K": 212, "widest_gap_cm-1": 23, "branch_groups": [{"branches": 14, "range_cm-1": [0, 150], "kinetic_energy_percent": {"Sb": 34, "Zn": 24, "Rb": 21, "K": 21}}, {"branches": 4, "range_cm-1": [173, 226], "kinetic_energy_percent": {"Zn": 67, "Sb": 32}}], "zero_point_energy_meV_per_atom": 20.5, "vibrational_free_energy_meV_per_atom": {"50 K": 19, "100 K": 12, "200 K": -17, "298 K": -57, "600 K": -226, "1000 K": -509}, "vibrational_entropy_J_per_K_mol_atoms": {"50 K": 8.1, "100 K": 19.5, "200 K": 34.7, "298 K": 44.3, "600 K": 61.4, "1000 K": 74.1}, "isochoric_heat_capacity_J_per_K_mol_atoms": {"50 K": 12.8, "100 K": 19.9, "200 K": 23.4, "298 K": 24.2, "600 K": 24.8, "1000 K": 24.9}, "isochoric_specific_heat_at_298_K_J_per_g_K": 0.291, "mean_on_site_force_constant_N_per_m": {"Rb": 27, "K": 27, "Zn": 88, "Sb": 105}, "rms_displacement_along_one_axis_at_298_K_Å": {"Rb": 0.147, "K": 0.145, "Zn": 0.118, "Sb": 0.123}, "rms_displacement_along_one_axis_at_0_K_Å": {"Rb": 0.055, "K": 0.065, "Zn": 0.049, "Sb": 0.044}, "rms_displacement_by_axis_at_298_K_Å": {"Rb": {"c": 0.135, "perpendicular to c": 0.152}, "K": {"c": 0.135, "perpendicular to c": 0.149}, "Zn": {"c": 0.133, "perpendicular to c": 0.11}, "Sb": {"c": 0.159, "perpendicular to c": 0.1}}}, "structure": {"cell": {"a": 4.519, "c": 10.738}, "sites": [["Rb", "1a", 0, 0, 0], ["K", "1b", 0, 0, 0.5], ["Zn", "2d", "1/3", "2/3", 0.2605], ["Sb", "2d", "1/3", "2/3", 0.7417]], "relaxed_in": "r²SCAN+rVV10", "starting_structure": "a calculated one from the Open Quantum Materials Database"}, "ground_state": {"method": "r²SCAN+rVV10", "program": "dft", "energy_above_hull_meV_per_atom": 0, "magnetic_order": "none"}, "notes_on_the_results": {"notes": ["The zone's boundary is listed only where a wave doubles the cell. The softest mode there has 48% of its kinetic energy on Sb, 26% on Rb and 26% on Zn, and moves the atoms mostly perpendicular to c. Rb moves furthest."]}, "run_times": {"this_property": ["r²SCAN+rVV10 single point (6 atoms, 192 k-points): 15 s on 4 vCPUs (Intel Xeon).", "r²SCAN+rVV10 single point, 25 runs: from 6 s (6 atoms, 192 k-points) to 31 s (12 atoms, 96 k-points) on 16 vCPUs, summing to 6.0 min.", "r²SCAN DFPT permittivity and Born charges with their ground state (6 atoms, 144 k-points, 288-point k-mesh for the density and further k-points of its own for the field's response): 21 s on 16 vCPUs (AMD EPYC).", "phonopy, phonon spectrum and thermal properties from given force constants (6 atoms): 1 s on 4 vCPUs (Intel Xeon).", "phonopy, phonon density of states from given force constants (6 atoms): 2 s on 4 vCPUs (Intel Xeon).", "phonopy, phonon dispersion from given force constants (6 atoms): 1 s on 4 vCPUs (Intel Xeon).", "Together these used 1.7 vCPU-hours."]}}